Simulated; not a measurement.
{"series": "dissociative adsorption, as the crystal changes (reaction: AsH₃(g) → AsH₂* + H*; face: (111)-2×2 with adatoms; cover of the other sites: none; site: an adatom and the nearest rest atom)", "what_changes": "the crystal", "about": "These values are gathered from the members' own records, and the series may have further members that aren't given here. A pair of members is compared in the methods that have both. The methods disagree on it if two put it in opposite orders, each by more than any stated margin, and it's otherwise too close to tell if one is within that margin. Signs are counted likewise. A percentage is null where the mean size is within the margin. Agreement between methods doesn't show that they're right.", "quantities": [{"quantity": "the barrier from the lowest earlier minimum on the surface to the saddle, in eV", "methods_and_checks": ["Plane-wave PAW DFT on slabs in the DFT code, with no zero-point terms. A learned potential proposed the structures, r²SCAN+rVV10 converged them, and any other method is a single point on those. This sort of step missed our check against measurements. Against 3 measured activation energies of hydrides' and HCl's sticking on Si(001) and Ge(001), with zero-point terms added and the lowest of our mechanisms for each, r²SCAN+rVV10 was off by 0.33 eV on average (98% of their mean size), and too low in each. On the same structures the error was 0.26 eV (77%) in HSE06-D3(BJ), 0.21 eV (62%) in rev-vdW-DF2, 0.19 eV (57%) in RPBE. An apparent activation energy of sticking is only a rough measure of the saddle's energy from the gas. RPBE has no dispersion term, so can put a state that dispersion binds, as it does a large adsorbed molecule, far too high. The methods' agreement is therefore also counted without it."], "members": [{"member": "Ge, at an adatom and the nearest rest atom (bare Ge and bare Ge)", "r²SCAN+rVV10": 0.35, "HSE06-D3(BJ)": 0.39, "rev-vdW-DF2": 0.43, "RPBE": 0.42}, {"member": "Si, at an adatom and the nearest rest atom (bare Si and bare Si)", "r²SCAN+rVV10": 0.07, "HSE06-D3(BJ)": 0.03, "rev-vdW-DF2": 0.06, "RPBE": 0.18}], "agreement": {"margin": 0.03, "all methods but RPBE": {"on_each_member's_sign": {"agree": 1, "disagree": 0, "too_close_to_tell": 1}, "on_each_pair's_order": {"agree": 1, "disagree": 0}}, "all methods": {"on_each_member's_sign": {"agree": 1, "disagree": 0, "too_close_to_tell": 1}, "on_each_pair's_order": {"agree": 1, "disagree": 0}}, "HSE06-D3(BJ) against r²SCAN+rVV10": {"on_each_member's_sign": {"agree": 1, "disagree": 0, "too_close_to_tell": 1}, "on_each_pair's_order": {"agree": 1, "disagree": 0}, "mean_difference": 0.0, "mean_absolute_difference_as_percent_of_the_mean_size": 19.0, "mean_absolute_difference_in_changes_between_members_as_percent_of_their_mean_size": 28.6}, "rev-vdW-DF2 against r²SCAN+rVV10": {"on_each_member's_sign": {"agree": 2, "disagree": 0}, "on_each_pair's_order": {"agree": 1, "disagree": 0}, "mean_difference": 0.035, "mean_absolute_difference_as_percent_of_the_mean_size": 21.4, "mean_absolute_difference_in_changes_between_members_as_percent_of_their_mean_size": 32.1}, "RPBE against r²SCAN+rVV10": {"on_each_member's_sign": {"agree": 2, "disagree": 0}, "on_each_pair's_order": {"agree": 1, "disagree": 0}, "mean_difference": 0.09, "mean_absolute_difference_as_percent_of_the_mean_size": 42.9, "mean_absolute_difference_in_changes_between_members_as_percent_of_their_mean_size": 14.3}}}, {"quantity": "the largest rise on the whole way from the reactants to the products, any desorption included, in eV", "methods_and_checks": ["Plane-wave PAW DFT on slabs in the DFT code, with no zero-point terms. A learned potential proposed the structures, r²SCAN+rVV10 converged them, and any other method is a single point on those. This sort of step missed our check against measurements. Against 3 measured activation energies of hydrides' and HCl's sticking on Si(001) and Ge(001), with zero-point terms added and the lowest of our mechanisms for each, r²SCAN+rVV10 was off by 0.33 eV on average (98% of their mean size), and too low in each. On the same structures the error was 0.26 eV (77%) in HSE06-D3(BJ), 0.21 eV (62%) in rev-vdW-DF2, 0.19 eV (57%) in RPBE. An apparent activation energy of sticking is only a rough measure of the saddle's energy from the gas. RPBE has no dispersion term, so can put a state that dispersion binds, as it does a large adsorbed molecule, far too high. The methods' agreement is therefore also counted without it."], "members": [{"member": "Ge, at an adatom and the nearest rest atom (bare Ge and bare Ge)", "r²SCAN+rVV10": 0.35, "HSE06-D3(BJ)": 0.39, "rev-vdW-DF2": 0.43, "RPBE": 0.55}, {"member": "Si, at an adatom and the nearest rest atom (bare Si and bare Si)", "r²SCAN+rVV10": 0.07, "HSE06-D3(BJ)": 0.03, "rev-vdW-DF2": 0.06, "RPBE": 0.18}], "agreement": {"margin": 0.03, "all methods but RPBE": {"on_each_member's_sign": {"agree": 1, "disagree": 0, "too_close_to_tell": 1}, "on_each_pair's_order": {"agree": 1, "disagree": 0}}, "all methods": {"on_each_member's_sign": {"agree": 1, "disagree": 0, "too_close_to_tell": 1}, "on_each_pair's_order": {"agree": 1, "disagree": 0}}, "HSE06-D3(BJ) against r²SCAN+rVV10": {"on_each_member's_sign": {"agree": 1, "disagree": 0, "too_close_to_tell": 1}, "on_each_pair's_order": {"agree": 1, "disagree": 0}, "mean_difference": 0.0, "mean_absolute_difference_as_percent_of_the_mean_size": 19.0, "mean_absolute_difference_in_changes_between_members_as_percent_of_their_mean_size": 28.6}, "rev-vdW-DF2 against r²SCAN+rVV10": {"on_each_member's_sign": {"agree": 2, "disagree": 0}, "on_each_pair's_order": {"agree": 1, "disagree": 0}, "mean_difference": 0.035, "mean_absolute_difference_as_percent_of_the_mean_size": 21.4, "mean_absolute_difference_in_changes_between_members_as_percent_of_their_mean_size": 32.1}, "RPBE against r²SCAN+rVV10": {"on_each_member's_sign": {"agree": 2, "disagree": 0}, "on_each_pair's_order": {"agree": 1, "disagree": 0}, "mean_difference": 0.155, "mean_absolute_difference_as_percent_of_the_mean_size": 73.8, "mean_absolute_difference_in_changes_between_members_as_percent_of_their_mean_size": 32.1}}}, {"quantity": "the saddle's energy from the gas, in eV", "methods_and_checks": ["Plane-wave PAW DFT on slabs in the DFT code, with no zero-point terms. A learned potential proposed the structures, r²SCAN+rVV10 converged them, and any other method is a single point on those. This sort of step missed our check against measurements. Against 3 measured activation energies of hydrides' and HCl's sticking on Si(001) and Ge(001), with zero-point terms added and the lowest of our mechanisms for each, r²SCAN+rVV10 was off by 0.33 eV on average (98% of their mean size), and too low in each. On the same structures the error was 0.26 eV (77%) in HSE06-D3(BJ), 0.21 eV (62%) in rev-vdW-DF2, 0.19 eV (57%) in RPBE. An apparent activation energy of sticking is only a rough measure of the saddle's energy from the gas. RPBE has no dispersion term, so can put a state that dispersion binds, as it does a large adsorbed molecule, far too high. The methods' agreement is therefore also counted without it."], "members": [{"member": "Ge, at an adatom and the nearest rest atom (bare Ge and bare Ge)", "r²SCAN+rVV10": 0.06, "HSE06-D3(BJ)": -0.01, "rev-vdW-DF2": 0.17, "RPBE": 0.55}, {"member": "Si, at an adatom and the nearest rest atom (bare Si and bare Si)", "r²SCAN+rVV10": -0.24, "HSE06-D3(BJ)": -0.43, "rev-vdW-DF2": -0.17, "RPBE": 0.16}], "agreement": {"margin": 0.03, "all methods but RPBE": {"on_each_member's_sign": {"agree": 1, "disagree": 0, "too_close_to_tell": 1}, "on_each_pair's_order": {"agree": 1, "disagree": 0}}, "all methods": {"on_each_member's_sign": {"agree": 0, "disagree": 1, "too_close_to_tell": 1}, "on_each_pair's_order": {"agree": 1, "disagree": 0}}, "HSE06-D3(BJ) against r²SCAN+rVV10": {"on_each_member's_sign": {"agree": 1, "disagree": 0, "too_close_to_tell": 1}, "on_each_pair's_order": {"agree": 1, "disagree": 0}, "mean_difference": -0.13, "mean_absolute_difference_as_percent_of_the_mean_size": 86.7, "mean_absolute_difference_in_changes_between_members_as_percent_of_their_mean_size": 40.0}, "rev-vdW-DF2 against r²SCAN+rVV10": {"on_each_member's_sign": {"agree": 2, "disagree": 0}, "on_each_pair's_order": {"agree": 1, "disagree": 0}, "mean_difference": 0.09, "mean_absolute_difference_as_percent_of_the_mean_size": 60.0, "mean_absolute_difference_in_changes_between_members_as_percent_of_their_mean_size": 13.3}, "RPBE against r²SCAN+rVV10": {"on_each_member's_sign": {"agree": 1, "disagree": 1}, "on_each_pair's_order": {"agree": 1, "disagree": 0}, "mean_difference": 0.445, "mean_absolute_difference_as_percent_of_the_mean_size": 296.7, "mean_absolute_difference_in_changes_between_members_as_percent_of_their_mean_size": 30.0}}}, {"quantity": "the adsorption energy, in eV", "methods_and_checks": ["Plane-wave PAW DFT on slabs in the DFT code, with no zero-point terms. A learned potential proposed the structures, r²SCAN+rVV10 converged them, and any other method is a single point on those. This sort of step missed our check against measurements. Against 3 measured activation energies of hydrides' and HCl's sticking on Si(001) and Ge(001), with zero-point terms added and the lowest of our mechanisms for each, r²SCAN+rVV10 was off by 0.33 eV on average (98% of their mean size), and too low in each. On the same structures the error was 0.26 eV (77%) in HSE06-D3(BJ), 0.21 eV (62%) in rev-vdW-DF2, 0.19 eV (57%) in RPBE. An apparent activation energy of sticking is only a rough measure of the saddle's energy from the gas. RPBE has no dispersion term, so can put a state that dispersion binds, as it does a large adsorbed molecule, far too high. The methods' agreement is therefore also counted without it."], "members": [{"member": "Ge, at an adatom and the nearest rest atom (bare Ge and bare Ge)", "r²SCAN+rVV10": -0.28, "HSE06-D3(BJ)": -0.41, "rev-vdW-DF2": -0.26, "RPBE": 0.13}, {"member": "Si, at an adatom and the nearest rest atom (bare Si and bare Si)", "r²SCAN+rVV10": -0.3, "HSE06-D3(BJ)": -0.47, "rev-vdW-DF2": -0.23, "RPBE": -0.01}], "agreement": {"margin": 0.03, "all methods but RPBE": {"on_each_member's_sign": {"agree": 2, "disagree": 0}, "on_each_pair's_order": {"agree": 0, "disagree": 0, "too_close_to_tell": 1}}, "all methods": {"on_each_member's_sign": {"agree": 0, "disagree": 1, "too_close_to_tell": 1}, "on_each_pair's_order": {"agree": 0, "disagree": 0, "too_close_to_tell": 1}}, "HSE06-D3(BJ) against r²SCAN+rVV10": {"on_each_member's_sign": {"agree": 2, "disagree": 0}, "on_each_pair's_order": {"agree": 0, "disagree": 0, "too_close_to_tell": 1}, "mean_difference": -0.15, "mean_absolute_difference_as_percent_of_the_mean_size": 51.7, "mean_absolute_difference_in_changes_between_members_as_percent_of_their_mean_size": null}, "rev-vdW-DF2 against r²SCAN+rVV10": {"on_each_member's_sign": {"agree": 2, "disagree": 0}, "on_each_pair's_order": {"agree": 0, "disagree": 0, "too_close_to_tell": 1}, "mean_difference": 0.045, "mean_absolute_difference_as_percent_of_the_mean_size": 15.5, "mean_absolute_difference_in_changes_between_members_as_percent_of_their_mean_size": null}, "RPBE against r²SCAN+rVV10": {"on_each_member's_sign": {"agree": 0, "disagree": 1, "too_close_to_tell": 1}, "on_each_pair's_order": {"agree": 0, "disagree": 0, "too_close_to_tell": 1}, "mean_difference": 0.35, "mean_absolute_difference_as_percent_of_the_mean_size": 120.7, "mean_absolute_difference_in_changes_between_members_as_percent_of_their_mean_size": null}}}, {"quantity": "the reaction energy, in eV", "methods_and_checks": ["Plane-wave PAW DFT on slabs in the DFT code, with no zero-point terms. A learned potential proposed the structures, r²SCAN+rVV10 converged them, and any other method is a single point on those. This sort of step missed our check against measurements. Against 3 measured activation energies of hydrides' and HCl's sticking on Si(001) and Ge(001), with zero-point terms added and the lowest of our mechanisms for each, r²SCAN+rVV10 was off by 0.33 eV on average (98% of their mean size), and too low in each. On the same structures the error was 0.26 eV (77%) in HSE06-D3(BJ), 0.21 eV (62%) in rev-vdW-DF2, 0.19 eV (57%) in RPBE. An apparent activation energy of sticking is only a rough measure of the saddle's energy from the gas. RPBE has no dispersion term, so can put a state that dispersion binds, as it does a large adsorbed molecule, far too high. The methods' agreement is therefore also counted without it."], "members": [{"member": "Ge, at an adatom and the nearest rest atom (bare Ge and bare Ge)", "r²SCAN+rVV10": -1.14, "HSE06-D3(BJ)": -1.27, "rev-vdW-DF2": -0.8, "RPBE": -0.62}, {"member": "Si, at an adatom and the nearest rest atom (bare Si and bare Si)", "r²SCAN+rVV10": -2.12, "HSE06-D3(BJ)": -2.29, "rev-vdW-DF2": -1.89, "RPBE": -1.68}], "agreement": {"margin": 0.03, "all methods but RPBE": {"on_each_member's_sign": {"agree": 2, "disagree": 0}, "on_each_pair's_order": {"agree": 1, "disagree": 0}}, "all methods": {"on_each_member's_sign": {"agree": 2, "disagree": 0}, "on_each_pair's_order": {"agree": 1, "disagree": 0}}, "HSE06-D3(BJ) against r²SCAN+rVV10": {"on_each_member's_sign": {"agree": 2, "disagree": 0}, "on_each_pair's_order": {"agree": 1, "disagree": 0}, "mean_difference": -0.15, "mean_absolute_difference_as_percent_of_the_mean_size": 9.2, "mean_absolute_difference_in_changes_between_members_as_percent_of_their_mean_size": 4.1}, "rev-vdW-DF2 against r²SCAN+rVV10": {"on_each_member's_sign": {"agree": 2, "disagree": 0}, "on_each_pair's_order": {"agree": 1, "disagree": 0}, "mean_difference": 0.285, "mean_absolute_difference_as_percent_of_the_mean_size": 17.5, "mean_absolute_difference_in_changes_between_members_as_percent_of_their_mean_size": 11.2}, "RPBE against r²SCAN+rVV10": {"on_each_member's_sign": {"agree": 2, "disagree": 0}, "on_each_pair's_order": {"agree": 1, "disagree": 0}, "mean_difference": 0.48, "mean_absolute_difference_as_percent_of_the_mean_size": 29.4, "mean_absolute_difference_in_changes_between_members_as_percent_of_their_mean_size": 8.2}}}]}